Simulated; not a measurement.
{"material": "amorphous SiO₂/largely crystalline HfO₂ with an oxide layer of 75% Tl and 25% Lu", "family": "dipole layers between amorphous silica and largely crystalline hafnia", "design": {"dopant": "Tl", "codopant": "Lu", "share": 25}, "added_cations_1e14_per_cm2": {"Lu": 1.81, "Tl": 5.44}, "method": "Learned potentials made this structure. NEP89 quenched the two films, and PET-MAD relaxed them, and then, with every mass set to 25 u, melted the middle of the stack at 5000 K, held it at 3200 K for 4.5 ps, cooled it to 1400 K in 9 ps and then to 100 K, and relaxed it. r²SCAN at 500 eV (PAW, Γ point, dipole correction) then relaxed it for up to 12 steps, towards 0.12 eV/Å. Atoms tagged 0 stayed where the potentials put them, and those tagged 2 moved as one body. The undoped stacks' and crystalline oxides' values were calculated beforehand in the DFT code, with the same PAW files. A threshold shift is the vacuum step of a blank, which is the same stack with a layer of HfO₂, less this stack's.", "check_against_measurements": "This method missed its check: for six elements, differences between mean shifts were 0.32 V off, where 0.25 was allowed and predicting no change gives 0.44. That supports a large change's direction, and not its size. The other quantities are unchecked. No measured shift was compared for Lu. No measured shift was compared for Tl.", "limits": "There is no silicon channel, gate metal or fixed charge, and the layer was put at the interface by hand. The potentials have no explicit long-range electrostatics. PET-MAD's energies favour large dipoles more than r²SCAN's do, so it probably exaggerates differences between layers. The slab's free faces can set its gap. The melt's height is fixed by an assumed volume for each oxide, which the added thickness mostly repeats.", "note": "This is one small glass. Its step scatters from glass to glass by 0.6 to 1.2 V, depending on the layer, so only the mean of many is a prediction. A state's shares are as the DFT code divides it among the atoms, and another division would give other shares.", "zero_of_the_shifts": "The blank only adds HfO₂ to HfO₂, which should shift nothing, yet its vacuum step lies 0.26 ± 0.05 V from that of the stack with no layer, for an unknown cause. So the zero of these shifts is unsure by about that much, and those from the blank were mostly more negative than the measured ones.", "threshold_shift_of_all_cells_V": {"mean": -0.872, "standard_error": 0.071, "cells": 125, "mean_from_the_stack_with_no_layer": -0.607}, "r2SCAN": {"vacuum_step_hafnia_less_silica_eV": -0.878, "slab_gap_eV": 3.516, "highest_filled_state_shares": {"O": 0.63, "Si": 0.01, "Hf": 0.04, "Lu": 0.0, "Tl": 0.32}, "lowest_empty_state_shares": {"O": 0.37, "Si": 0.01, "Hf": 0.12, "Lu": 0.02, "Tl": 0.48}, "threshold_shift_V": -0.412, "largest_force_left_eV_per_angstrom": 0.107, "dopants": {"Lu": {"effective_coordination_number": 5.37, "oxygen_bond_angstrom": 2.18, "share_of_its_oxygens_on_Si": 0.2, "share_of_its_oxygens_on_Hf": 0.8}, "Tl": {"effective_coordination_number": 2.9, "oxygen_bond_angstrom": 2.548, "share_of_its_oxygens_on_Si": 0.41, "share_of_its_oxygens_on_Hf": 0.71}}, "Si_O_Si_bridges": 44, "oxygens_on_one_Si": 8, "O_O_bonds": 0}, "structure_from_the_learned_potentials": {"cell_angstrom": [10.5, 10.5, 29.0], "elements": "O Si O Si O O O Si Si Si Si O O O O O O O Si O O O O O O O O Si Si O O O Si Si Si Si O O O O O Si O Si Si O O Si O O O Si Si Si O O Si O O O O O O O O O O Si Si O O Si O O O Hf Hf O O O O Hf Hf O O Hf O O O Hf Hf O Hf O O O O O O Hf Hf Hf O Hf Hf O O O O O O O O O Hf Hf Hf O O O O Hf Hf O O O Hf O O Hf O Hf Hf O Hf O O O O Hf O O O O Lu Tl Tl Tl O Lu Tl O Tl O O Tl O O", "tags": "00011100100010000111001100100010110000110000111000011111110011111011111012211122112222122111112111222211121111111112222122222211112121212212222211111111111111", "positions_angstrom": [[5.39, 8.342, 5.677], [2.246, 3.444, 5.761], [2.34, 6.485, 7.745], [3.61, 9.079, 10.649], [8.928, 5.077, 10.434], [5.967, 0.039, 13.019], [1.194, 2.421, 5.043], [0.856, 8.887, 6.259], [8.973, 4.013, 9.229], [4.861, 2.137, 6.375], [2.404, 6.354, 6.116], [0.125, 1.775, 7.368], [9.663, 9.563, 10.302], [1.341, 10.381, 5.822], [5.27, 7.155, 7.992], [6.27, 3.005, 6.387], [5.158, 4.375, 8.236], [3.622, 2.939, 10.208], [2.708, 1.564, 10.558], [5.592, 9.71, 15.494], [3.773, 2.955, 5.468], [7.704, 4.504, 8.271], [8.58, 9.798, 12.672], [2.15, 6.716, 13.809], [3.962, 6.274, 5.747], [1.108, 8.76, 7.857], [2.571, 8.104, 9.851], [6.443, 4.4, 7.24], [5.823, 9.786, 6.29], [7.312, 9.922, 5.702], [7.338, 0.222, 10.035], [1.628, 7.661, 5.521], [5.81, 8.318, 16.335], [7.412, 1.791, 10.392], [0.986, 2.712, 8.348], [5.941, 8.342, 8.848], [6.418, 5.698, 6.248], [5.719, 9.681, 7.919], [3.441, 0.148, 10.206], [8.905, 7.412, 11.434], [4.353, 1.982, 7.926], [0.433, 1.247, 5.865], [5.031, 0.62, 5.817], [8.786, 10.09, 6.254], [9.546, 8.858, 11.778], [5.118, 8.545, 10.212], [3.533, 8.876, 12.218], [1.553, 7.498, 8.758], [9.752, 8.802, 5.991], [9.444, 0.815, 5.403], [1.853, 4.984, 5.426], [0.652, 6.956, 13.346], [9.919, 6.272, 10.837], [5.932, 0.506, 14.632], [0.379, 8.492, 12.648], [2.295, 1.681, 12.092], [7.558, 0.505, 12.936], [6.091, 2.572, 9.961], [0.121, 3.906, 8.995], [8.699, 10.322, 7.87], [7.545, 8.288, 9.135], [5.055, 1.775, 15.009], [10.094, 6.801, 14.584], [0.308, 6.8, 9.565], [1.488, 1.74, 9.515], [2.088, 3.343, 7.36], [0.369, 5.897, 12.102], [8.371, 9.7, 9.304], [4.793, 3.013, 9.093], [8.653, 2.492, 9.662], [7.72, 1.802, 11.994], [5.295, 6.881, 6.391], [2.884, 1.011, 16.784], [7.742, 0.649, 23.953], [7.414, 9.399, 22.139], [4.808, 6.039, 19.77], [4.177, 2.483, 16.687], [8.774, 7.637, 20.155], [10.183, 0.654, 23.902], [4.885, 9.406, 21.943], [5.641, 8.807, 17.952], [9.73, 5.803, 16.322], [1.052, 4.149, 22.428], [2.491, 4.148, 23.955], [4.932, 7.654, 23.901], [8.888, 5.9, 23.528], [0.717, 4.181, 20.212], [7.742, 4.149, 23.957], [2.165, 2.399, 22.14], [9.787, 2.377, 19.769], [7.495, 7.633, 18.52], [1.924, 7.604, 16.652], [7.469, 4.198, 18.1], [6.104, 0.656, 20.265], [2.492, 0.648, 23.954], [3.163, 5.728, 18.673], [0.804, 7.585, 20.309], [0.848, 0.735, 20.345], [7.414, 2.401, 22.141], [3.636, 5.899, 23.529], [3.637, 9.398, 23.528], [6.302, 4.151, 22.429], [8.997, 8.968, 18.07], [9.842, 5.862, 19.904], [9.978, 9.412, 19.804], [2.164, 9.399, 22.14], [3.292, 2.745, 18.742], [8.626, 2.58, 18.053], [8.878, 0.579, 19.835], [0.512, 6.051, 18.219], [0.658, 2.27, 18.228], [5.653, 4.154, 20.278], [5.805, 2.763, 17.96], [6.128, 5.906, 18.324], [4.933, 2.291, 19.826], [1.051, 0.65, 22.429], [8.888, 2.4, 23.53], [10.183, 4.155, 23.898], [10.137, 2.406, 21.944], [1.172, 9.483, 18.465], [7.743, 7.649, 23.954], [1.052, 7.65, 22.426], [8.887, 9.399, 23.529], [2.492, 7.648, 23.952], [10.136, 9.409, 21.942], [10.136, 5.908, 21.943], [4.959, 9.414, 19.837], [3.618, 7.932, 19.765], [8.63, 6.013, 18.136], [1.98, 7.505, 18.62], [2.164, 5.898, 22.14], [2.025, 0.838, 18.606], [6.302, 7.65, 22.428], [0.64, 4.521, 16.161], [6.301, 0.649, 22.428], [8.58, 4.204, 19.913], [7.415, 5.899, 22.142], [10.183, 7.654, 23.899], [6.138, 7.682, 20.272], [3.637, 2.398, 23.53], [4.887, 2.405, 21.946], [4.932, 4.154, 23.901], [4.933, 0.651, 23.9], [4.886, 5.908, 21.945], [1.72, 4.185, 18.098], [7.56, 0.515, 17.615], [9.865, 2.39, 15.74], [0.052, 9.317, 16.001], [8.246, 4.494, 16.219], [3.019, 6.214, 15.621], [5.461, 7.634, 12.928], [7.313, 7.761, 16.408], [2.456, 10.314, 13.774], [3.69, 0.441, 19.658], [3.303, 4.136, 16.255], [2.908, 3.796, 12.959], [7.564, 0.895, 14.537], [4.762, 7.285, 15.733]]}, "structure_after_r2SCAN": {"cell_angstrom": [10.5, 10.5, 29.0], "elements": "O Si O Si O O O Si Si Si Si O O O O O O O Si O O O O O O O O Si Si O O O Si Si Si Si O O O O O Si O Si Si O O Si O O O Si Si Si O O Si O O O O O O O O O O Si Si O O Si O O O Hf Hf O O O O Hf Hf O O Hf O O O Hf Hf O Hf O O O O O O Hf Hf Hf O Hf Hf O O O O O O O O O Hf Hf Hf O O O O Hf Hf O O O Hf O O Hf O Hf Hf O Hf O O O O Hf O O O O Lu Tl Tl Tl O Lu Tl O Tl O O Tl O O", "tags": "00011100100010000111001100100010110000110000111000011111110011111011111012211122112222122111112111222211121111111112222122222211112121212212222211111111111111", "positions_angstrom": [[5.39, 8.342, 5.677], [2.246, 3.444, 5.761], [2.34, 6.485, 7.745], [3.606, 9.102, 10.634], [8.946, 5.109, 10.439], [5.841, 0.254, 13.081], [1.194, 2.421, 5.043], [0.856, 8.887, 6.259], [8.98, 4.034, 9.242], [4.861, 2.137, 6.375], [2.404, 6.354, 6.116], [0.125, 1.775, 7.368], [9.606, 9.634, 10.337], [1.341, 10.381, 5.822], [5.27, 7.155, 7.992], [6.27, 3.005, 6.387], [5.158, 4.375, 8.236], [3.618, 2.96, 10.2], [2.715, 1.585, 10.568], [5.336, 10.048, 15.563], [3.773, 2.955, 5.468], [7.704, 4.504, 8.271], [8.414, 9.8, 12.686], [2.094, 6.878, 13.881], [3.962, 6.274, 5.747], [1.108, 8.76, 7.857], [2.578, 8.108, 9.843], [6.443, 4.4, 7.24], [5.823, 9.786, 6.29], [7.312, 9.922, 5.702], [7.292, 0.261, 9.999], [1.628, 7.661, 5.521], [5.487, 8.71, 16.496], [7.406, 1.813, 10.401], [0.986, 2.712, 8.348], [5.941, 8.342, 8.848], [6.418, 5.698, 6.248], [5.719, 9.681, 7.919], [3.438, 0.17, 10.189], [8.867, 7.459, 11.421], [4.353, 1.982, 7.926], [0.433, 1.247, 5.865], [5.031, 0.62, 5.817], [8.786, 10.09, 6.254], [9.451, 8.918, 11.802], [5.115, 8.555, 10.213], [3.478, 8.938, 12.207], [1.553, 7.498, 8.758], [9.752, 8.802, 5.991], [9.444, 0.815, 5.403], [1.853, 4.984, 5.426], [0.599, 7.094, 13.364], [9.908, 6.331, 10.85], [5.845, 0.769, 14.678], [0.311, 8.614, 12.65], [2.352, 1.715, 12.112], [7.464, 0.565, 12.982], [6.089, 2.6, 9.964], [0.121, 3.906, 8.995], [8.699, 10.322, 7.87], [7.542, 8.305, 9.134], [5.068, 2.109, 15.046], [10.008, 6.968, 14.562], [0.298, 6.822, 9.56], [1.487, 1.759, 9.53], [2.088, 3.343, 7.36], [0.357, 6.015, 12.129], [8.34, 9.732, 9.308], [4.79, 3.016, 9.093], [8.654, 2.52, 9.692], [7.702, 1.821, 12.001], [5.295, 6.881, 6.391], [2.83, 1.295, 16.896], [7.524, 1.016, 24.06], [7.196, 9.766, 22.247], [4.642, 6.411, 19.831], [4.146, 2.76, 16.753], [8.569, 8.025, 20.252], [9.965, 1.021, 24.009], [4.667, 9.772, 22.051], [5.421, 9.242, 18.091], [9.884, 6.285, 16.473], [0.833, 4.516, 22.536], [2.273, 4.515, 24.062], [4.714, 8.02, 24.009], [8.67, 6.266, 23.636], [0.538, 4.493, 20.356], [7.524, 4.516, 24.064], [1.946, 2.766, 22.248], [9.638, 2.722, 19.854], [7.306, 8.016, 18.587], [1.244, 7.745, 16.699], [7.436, 4.6, 18.067], [5.922, 1.012, 20.362], [2.274, 1.015, 24.062], [3.042, 6.142, 18.585], [0.62, 7.97, 20.396], [0.654, 1.081, 20.422], [7.196, 2.767, 22.248], [3.418, 6.265, 23.637], [3.419, 9.764, 23.636], [6.083, 4.517, 22.537], [8.84, 9.338, 18.141], [9.603, 6.238, 20.036], [9.8, 9.797, 19.891], [1.946, 9.766, 22.247], [3.192, 3.083, 18.802], [8.534, 2.94, 18.106], [8.686, 0.947, 19.914], [0.378, 6.296, 18.48], [0.535, 2.609, 18.316], [5.391, 4.543, 20.417], [5.724, 3.177, 18.059], [6.028, 6.24, 18.458], [4.805, 2.667, 19.925], [0.832, 1.016, 22.536], [8.67, 2.766, 23.637], [9.965, 4.521, 24.006], [9.919, 2.773, 22.052], [1.03, 9.83, 18.514], [7.524, 8.016, 24.061], [0.834, 8.016, 22.534], [8.669, 9.766, 23.636], [2.274, 8.014, 24.06], [9.918, 9.775, 22.05], [9.917, 6.275, 22.05], [4.727, 9.785, 19.969], [3.397, 8.296, 19.812], [8.522, 6.464, 18.171], [1.733, 7.86, 18.704], [1.946, 6.264, 22.247], [1.898, 1.175, 18.673], [6.083, 8.016, 22.536], [0.806, 4.99, 16.318], [6.083, 1.015, 22.535], [8.394, 4.583, 19.948], [7.196, 6.265, 22.25], [9.965, 8.021, 24.006], [5.924, 8.042, 20.367], [3.419, 2.765, 23.638], [4.668, 2.772, 22.053], [4.714, 4.52, 24.008], [4.714, 1.018, 24.008], [4.667, 6.275, 22.052], [1.612, 4.493, 18.327], [7.368, 0.912, 17.7], [9.775, 2.879, 15.779], [-0.237, 9.739, 16.032], [8.405, 4.898, 16.298], [2.692, 6.41, 15.827], [5.193, 7.65, 13.16], [6.982, 8.128, 16.505], [2.406, 10.363, 13.803], [3.486, 0.828, 19.839], [3.356, 4.376, 16.199], [3.183, 3.788, 12.985], [7.511, 0.995, 14.575], [4.307, 7.73, 16.064]]}, "run_times": ["melt and quench of 2 cells with the learned potential PET-MAD, 64 runs (158 atoms): 1,978 to 5,809 s each on 4 vCPUs (AMD EPYC, Intel Xeon).", "r²SCAN relaxation, 126 runs (158 atoms): 113 to 1,008 s each on 16 vCPUs (AMD EPYC, Intel Xeon).", "HSE06 single point, 3 runs (158 atoms): 393 to 486 s each on 16 vCPUs (AMD EPYC)."]}